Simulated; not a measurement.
{"formula": "BaAg2TiSe3S", "space_group": "P1", "property": "surface energy and band edges", "of": {"face": "(1 1 -1)", "terminations": ["Se, with Se at 0.09 Å and Ag at 1.02 Å beneath it as cut", "Se, with S at 0.12 Å beneath it as cut"]}, "method": {"name": "r²SCAN+rVV10 on a slab", "program": "dft"}, "notes": ["The cut breaks 5.4 Ba–Se (3.38 to 3.42 Å), 3.6 Ag–Se (2.83 to 2.84 Å), 1.8 Ag–S (2.67 Å) and 1.8 Ba–S (3.33 Å) bonds per nm², for the two new faces together.", "The slab's two sides differ, so its energy and stress are their means, and any pair of numbers is in the order of the terminations.", "The slab is bare and stoichiometric. A learned potential (PET-OMat) chose its cut.", "The remaining notes are on the crystal's structure and ground state.", "r²SCAN+rVV10 puts Cu's and Ag's filled d levels too high, so such a compound's gap is typically 0.6 to 1.1 eV too narrow, and can close."], "caution": "Some of these results are doubtful; see the notes after them.", "values": {"mean_surface_energy_J_per_m2": null, "ionisation_energy_eV": null, "electron_affinity_eV": null}, "structure": {"cell": {"a": 6.347, "b": 6.48, "c": 6.613, "alpha": 100.71, "beta": 117.88, "gamma": 108.89}, "sites": [["Ag", "1a", 0, 0, 0], ["Ag", "1a", -0.0016, 0.2617, 0.3967], ["Ba", "1a", 0.4506, 0.6721, 0.1869], ["Ti", "1a", 0.5043, 0.1994, 0.7083], ["Se", "1a", 0.0937, 0.8531, 0.358], ["Se", "1a", 0.5107, 0.1739, 0.0706], ["Se", "1a", 0.5063, 0.5663, 0.6892], ["S", "1a", 0.8647, 0.2025, 0.7171]], "relaxed_in": "r²SCAN+rVV10", "starting_structure": "a calculated one from the Open Quantum Materials Database", "slab": {"atoms": 40, "thickness_A": 18.6, "surface_cell": {"a": 6.69, "b": 8.35, "gamma": 92.9}}}, "ground_state": {"method": "r²SCAN+rVV10", "program": "dft", "energy_above_hull_meV_per_atom": 47, "magnetic_order": "none"}, "notes_on_the_results": {"notes": ["As cut, the slab seems to have an electric field inside, from a polar cut or from charge that passes between its sides, and it wasn't relaxed. Another termination of this face needn't have one. Such a field tilts a slab's levels, and makes its energy depend on its thickness. So its figures are unreliable, and none is given as a value.", "The remaining notes are on the crystal's structure and ground state.", "The crystal's relaxation moved far from the starting structure."], "on_the_method": {"known_error": "None applies, since it gives no value."}}, "run_times": {"this_property": ["The learned potential PET-OMat, first guess at the structure, which DFT may not use (8 atoms): 8 s on 4 vCPUs (Intel Xeon).", "The learned potential PET-OMat, screening and relaxations of candidate slabs, 6 runs (at most 128 atoms): from 51 s (1 face) to 3.0 min (12 faces) on 16 vCPUs (Intel Xeon), summing to 7.9 min.", "r²SCAN+rVV10 single point, 33 runs: from 7 s (8 atoms, 175 k-points) to 8.6 min (96 atoms, 30 k-points, cell with vacuum) on 16 vCPUs, summing to 61 min.", "r²SCAN+rVV10 relaxation in a fixed cell, 3 runs (cell with vacuum): from 73 s (48 atoms, 9 k-points, 7 steps) to 2.3 min (64 atoms, 9 k-points, 8 steps) on 16 vCPUs (AMD EPYC), summing to 4.9 min.", "r²SCAN+rVV10 single point with band energies, 2 runs: 7 s (8 atoms, 5×5×5 k-mesh, bands at 1 k-point) and 2.6 min (64 atoms, 12 k-points, bands at 17 k-points, cell with vacuum) on 16 vCPUs (AMD EPYC).", "r²SCAN+rVV10 single point with band energies (8 atoms, 80 k-points, bands at 1 k-point): 12 s on 4 vCPUs (AMD EPYC).", "HSE06 single point with band energies (8 atoms, 80 k-points, bands at 2 k-points): 30 s on 16 vCPUs (AMD EPYC).", "Together these used 21 vCPU-hours.", "These runs were for 9 cuts of its faces together."]}}